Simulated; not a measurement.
{"title": "A matched pair for the selective deposition of Ru: Ru(EtCp)₂, with IMe as the inhibitor, on Ru(0001) and on SiOCH", "precursor": "Ru(EtCp)₂ [bis(ethylcyclopentadienyl)ruthenium]", "inhibitor": "IMe [1,3-dimethylimidazol-2-ylidene]", "co-reactant": "H₂ [hydrogen]", "series": ["Selective deposition: Ru(EtCp)₂ [bis(ethylcyclopentadienyl)ruthenium], after each inhibitor, on two surfaces. The first is bare Ru(0001), and the second is methylated amorphous SiO₂ (a model of SiOCH), with 2.8 Si–CH₃ and 1.4 OH per nm²"], "method": "Plane-wave PAW DFT, on periodic slabs. Learned potentials quenched any glass and proposed the poses and paths, and r²SCAN+rVV10 refined the lowest, so it gives the structures, bond lengths and charges. The other functionals' energies are single points on those structures, with hybrids only where the slab has a gap. A lower pose or path may exist, and only a few sorts of first reaction were searched. On a layer those were up to three sorts at what is left of the surface, and one attack on the inhibitor.", "known_errors": "Such calculations failed our test of whether they predict a measured selectivity. A kinetic rule, which we fixed beforehand, turned their energies into a call of growth on one surface, on the other, or with no selectivity. It was right for 22 of 50 published cases (44%), where always saying “no selectivity” is right for 25. Of the 25 selective cases it got 6 and had 3 backwards, and it called 9 of the other 25 selective. Where all the functionals agreed it was right for 19 of 38. On 24 further cases it got 11, as does that same guess. This tests the slabs, the energies and that rule together, and says nothing of any one energy's accuracy. The simpler comparisons of rates that are given here weren't tested themselves, and neither they nor the methods' agreement should be read as a forecast of whether or where a film grows. Each surface is one small, ideal patch, which is taken to stay as it is. A rate is that of the most reactive site that was found, however scarce, so a face with few such sites can seem as reactive as one with many. Steps, grain boundaries, dirt, later reactions, the precursor's decomposition in the gas and the growth of nuclei are left out, so a ratio of first steps' rates isn't a film's selectivity. This method's transition states missed our check against measurements: r²SCAN+rVV10 put 18 of 19, mostly of small molecules on silicon and metals, lower against the gas than experiments do, and was off by 0.38 eV on average (76% of their mean size, or 3.7 decades in a rate at 250 °C), and rev-vdW-DF2 by 0.30 eV (59%). A second check judged r²SCAN+rVV10's mean errors by pass marks that we fixed beforehand. Its measurements are mostly of small molecules, and its desorptions mostly of weakly bound ones, near 200 K. The 55 free-energy barriers to desorption from metals were 22% off, mostly too high, which passes, but is no better than guessing one value for all (rev-vdW-DF2 was 30% off, mostly too low, and misses). Without Au and Ag r²SCAN+rVV10's error is 32%, which would miss. The 31 on bare oxides and graphite were 18% off, which passes (rev-vdW-DF2 was 29% off, and misses). The 20 prefactors of desorption were 1.5 decades off, mostly too high, which only just passes, but is no better than guessing one value for all. The 16 free-energy barriers to a first reaction on metals were 26% off, mostly too low, which misses (rev-vdW-DF2 was 26% off, mostly too low, and misses). The 14 free-energy barriers to a layer's decomposition on metals were 51% off, mostly too high, which misses, and is no better than guessing one value for all (rev-vdW-DF2 was 50% off, and misses). The worst was four times too high, in a perfect layer that left its fragments no free site, and 3 more layers gave no value. The 10 chances that a precursor reacts at a collision were 4.2 decades off, too high in 8, which misses, and is no better than guessing one value for all (rev-vdW-DF2 was 4.0 decades off, too high in 8, and misses). About half of those references are our estimates from the dose that saturates a face, whereas the calculation is for its best site. The 12 chances that H₂ or CH₄ reacts at a collision with a metal were 1.6 decades off, too high in 12, which passes (rev-vdW-DF2 was 1.0 decades off, too high in 10, and passes). The 43 full layers' densities were 27% off, which misses. On metals the outcome was right for 42 of 43 molecules that react on heating, and 18 of 27 that leave whole, which misses. Another 5 of its slowest cases hadn't ended. No rate was checked for a precursor of Mo, Ru or Hf, on a native oxide, or for any precursor on a layer. The SiOCH slab may not be in its lowest form. ", "definitions": "Energies are electronic ones, in eV, with no zero-point term. A binding energy, a top and a reaction energy count from the surface and the molecule apart, and are negative where they lie lower. A reaction's top is its highest saddle, or what stands in for one, and its products may lie higher still. Its barrier is that top above the whole molecule's bound state, as it's given. No barrier was searched between that state and the gas or a path's start, so the desorption barrier is taken as the binding's size. A reaction's values are those of the site where its path was followed, and its product may lie lower at another. A table of the fastest reaction's rates takes each method's own fastest at each temperature. But on a layer each reaction's way in from the gas was followed too, and gives the top where it's the harder step. A layer's loss counts from the intact layer, with any co-reactant apart. It's that of one of the better-held molecules, so a weaker one may go sooner, and the last ones later. A method that has no value for it is given r²SCAN+rVV10's in the fates. Those and the uptakes are a freshly dosed layer's, before any co-reactant. A star marks what is bound to the surface, and ·H a molecule or ligand that has taken up a hydrogen.", "rates": {"about": "Rates are by transition-state theory, from each named method's energies on r²SCAN+rVV10's structures, with a value for each temperature. The spread is the range of the methods' logarithms. rev-vdW-DF2 and optB88-vdW are close kin, so their agreement shows little. Gases are ideal, with their translation, rigid rotation, symmetry number and spin. Calculated vibrations are r²SCAN+rVV10's harmonic ones, of the whole molecule and of the surface's light atoms that it engages. A small imaginary one counts as real, and any under 50 cm⁻¹ is raised to that. Estimated vibrations come from a rule of ours, which turns a gas's rigid motions into soft vibrations and is fitted to calculated ones, so their prefactors are only typical ones. On 919 calculated states, most of them outside that fit, it misses the free energy's thermal part by 12% on average (about 13-fold in a rate at 280 °C), and by far more with bulky ligands, so it's shifted to match a like calculated state where there is one. For a bulky precursor that is bonded or reacting on an insulator's layer, that shift instead comes from fits of ours to how tightly its structure is held, made on about 4,000 calculated states. With each face left out in turn, they miss those states' thermal part by 5% on average (about threefold in a rate at 250 °C). They're less sure in the most crowded states, and at a top that is no saddle. On a conductor's layer the same fits are used, and are less sure, since they were made on insulators. They're corrected there by half of their mean miss on the clean face, for that precursor or else for others. Every site is taken to cover 0.2 nm², to match the calculated one, to ignore its neighbours and to trap each molecule that strikes it while it's empty. Desorption follows from that by detailed balance. “At once” marks a constant over kT/h, about 10¹³ s⁻¹, where this theory fails and no spread is given. A reaction's rate is how fast an unreacted site is converted for good, if that were its only reaction. A product can fall back until its by-product leaves, or until a further step uses it up, which is assumed to take a second. Only the time that a site spends unreacted is counted, so a rate can exceed that step's. A layer's group that leaves as a molecule counts as lost only once it's in the gas. An H atom that splits off an arriving molecule on a metal is assumed not to return. The rate includes the wait for a molecule, so it can't exceed the collisions, and methods that all reach that limit may still differ on the barrier. Tunnelling, other conformers and a weakly bound molecule's free gliding are left out, so the spread isn't the whole error. These are single steps on an ideal face, and not rates of growth.", "celsius": [150, 250, 350], "pressures_Pa": {"precursor": 10, "inhibitor": 100, "co-reactant": 100}}, "surfaces": {"Ru(0001)": {"is": "bare Ru(0001)", "work_function_eV": {"r²SCAN+rVV10": 5.15}}, "SiOCH": {"is": "methylated amorphous SiO₂ (a model of SiOCH), with 2.8 Si–CH₃ and 1.4 OH per nm²", "note": "This is one patch of 1.5 nm² of one glass, whose sites differ from each other and from other patches'. It has strained small rings, and hollows about 5 Å deep. Its methyls are all on top, where a real low-k film also has them inside, and often pores.", "slab's_band_edges_from_the_vacuum_eV": {"r²SCAN+rVV10": {"highest_filled": -7.73, "lowest_empty": -1.43}, "HSE06-D3(BJ)": {"highest_filled": -8.57, "lowest_empty": -1.24}}}}, "precursor_on_the_clean_surfaces": {"Ru(0001)": {"cell": "1.01 nm², 64 atoms before the gas, 3×3 k-points and 510 eV", "doubts": ["Some of these results are doubtful; see the notes after them."], "whole_molecule": {"shortest_distances_Å": {"its Ru to the face's Ru": 2.56, "its C to the face's Ru": 2.14}, "its_most_stretched_bond": "Ru–C, by 114%", "bader_charge_of_the_bound_molecule_e": -0.38, "binding_energy_eV": {"r²SCAN+rVV10": -3.15, "rev-vdW-DF2": -2.7, "optB88-vdW": -2.62, "spread": "0.53 eV (17%)"}, "vibrations": "calculated", "desorption": {"log10_prefactor_per_second_at_250_C": 18.1, "log10_rate_constant_per_second": {"r²SCAN+rVV10": [-20.3, -13.0, -8.0], "rev-vdW-DF2": [-15.0, -8.6, -4.3], "optB88-vdW": [-14.0, -7.9, -3.7], "spread": [6.3, 5.1, 4.3]}}}, "fastest_reaction_by_r²SCAN+rVV10_at_250_C": {"equation": "Ru(EtCp)₂ → C₁₄H₁₇Ru* + H*, by C–H scission", "doubts": ["Its top is the highest structure on the lowest way through all that DFT's search calculated, and may be no true saddle.", "Some of these results are doubtful; see the notes after them."], "sort": "scission of one of its C–H bonds", "lengths_at_its_top_Å": {"C–H, parting": 1.44}, "bader_charge_of_the_gas's_atoms_at_its_end_e": -0.59, "barrier_eV": {"r²SCAN+rVV10": 0.21, "rev-vdW-DF2": 0.18, "optB88-vdW": 0.22, "spread": "0.04 eV (19%)"}, "reaction_energy_eV": {"r²SCAN+rVV10": -3.94, "rev-vdW-DF2": -3.44, "optB88-vdW": -3.31, "spread": "0.63 eV (16%)"}, "vibrations": "calculated", "log10_prefactor_per_second_at_250_C": 13.0, "notes_on_the_results": {"doubts": ["An approximate top stands in for its transition state, so its rate is rough.", "On its path the molecule comes near its periodic image, so the values include that contact."]}}, "log10_rate_of_the_fastest_reaction_per_site_per_second": {"r²SCAN+rVV10": [4.2, 4.1, 4.1], "rev-vdW-DF2": [4.2, 4.1, 4.1], "optB88-vdW": [4.2, 4.1, 4.1], "spread": [0.0, 0.0, 0.0]}, "other_reactions": [{"equation": "Ru(EtCp)₂ → Ru(EtCp)* + EtCp*", "no_result": "DFT followed it, but its top, its product or its rate was unsound, so its values are left out. As calculated it wasn't clearly faster than those that are given, though it might be."}], "notes_on_the_results": {"doubts": ["The bound molecule comes within 2.3 Å of its periodic image, so its energy includes that contact.", "The bound molecule has a bond far longer than in the gas (Ru–C, by 114%), so it's only loosely called whole. Its binding, and the barriers that count from it, are those of a molecule that has already opened or partly come apart."]}}, "SiOCH": {"whole_molecule": {"shortest_distances_Å": {"its C to the face's H": 2.1}, "bader_charge_of_the_bound_molecule_e": 0.03, "binding_energy_eV": {"r²SCAN+rVV10": -0.84, "rev-vdW-DF2": -0.77, "optB88-vdW": -1.1, "HSE06-D3(BJ)": -0.97, "ωB97M-V": -0.9, "spread": "0.33 eV (39%)"}, "vibrations": "calculated", "desorption": {"log10_prefactor_per_second_at_250_C": 17.3, "log10_rate_constant_per_second": {"r²SCAN+rVV10": [8.6, 10.3, 11.4], "rev-vdW-DF2": [9.3, 10.9, 11.9], "optB88-vdW": [5.5, 7.8, 9.3], "HSE06-D3(BJ)": [7.0, 9.0, 10.3], "ωB97M-V": [7.8, 9.6, 10.8], "spread": [3.8, 3.1, 2.6]}}}, "fastest_reaction_by_r²SCAN+rVV10_at_250_C": {"equation": "O–H* + Ru(EtCp)₂ → O–Ru(EtCp)* + EtCpH", "doubts": ["Some of these results are doubtful; see the notes after them."], "sort": "exchange of its EtCp with the face's O–H", "lengths_at_its_top_Å": {"O–H, parting": 1.24, "H–C, forming": 1.35, "Ru–O, forming": 2.17}, "barrier_eV": {"r²SCAN+rVV10": 2.02, "rev-vdW-DF2": 1.98, "optB88-vdW": 1.91, "HSE06-D3(BJ)": 2.21, "ωB97M-V": 2.35, "spread": "0.44 eV (22%)"}, "reaction_energy_with_the_by_product_in_the_gas_eV": {"r²SCAN+rVV10": 1.98, "rev-vdW-DF2": 1.89, "optB88-vdW": 1.57, "HSE06-D3(BJ)": 1.96, "ωB97M-V": 2.02, "spread": "0.45 eV (23%)"}, "desorption_barrier_of_the_by_product_eV": {"r²SCAN+rVV10": 1.73, "rev-vdW-DF2": 1.62, "optB88-vdW": 1.71, "HSE06-D3(BJ)": 1.57, "ωB97M-V": 1.57, "spread": "0.16 eV (9%)"}, "vibrations": "calculated", "log10_prefactor_per_second_at_250_C": 12.2, "notes_on_the_results": {"doubts": ["A stretch of its way has no located saddle, and a higher one may lie there."]}}, "log10_rate_of_the_fastest_reaction_per_site_per_second": {"r²SCAN+rVV10": [-18.6, -14.5, -11.5], "rev-vdW-DF2": [-17.8, -13.6, -10.9], "optB88-vdW": [-13.9, -10.6, -8.3], "HSE06-D3(BJ)": [-18.7, -14.3, -11.4], "ωB97M-V": [-19.5, -15.1, -12.5], "spread": [5.6, 4.5, 4.2]}}}, "inhibitor_on_the_clean_surfaces": {"Ru(0001)": {"cell": "1.01 nm², 64 atoms before the gas, 3×3 k-points and 510 eV", "whole_molecule": {"shortest_distances_Å": {"its N to the face's Ru": 2.07, "its C to the face's Ru": 2.12}, "its_most_stretched_bond": "N–C, by 7%", "bader_charge_of_the_bound_molecule_e": -0.5, "binding_energy_eV": {"r²SCAN+rVV10": -3.14, "rev-vdW-DF2": -2.76, "optB88-vdW": -2.58, "spread": "0.56 eV (18%)"}, "vibrations": "calculated", "desorption": {"log10_prefactor_per_second_at_250_C": 19.6, "log10_rate_constant_per_second": {"r²SCAN+rVV10": [-17.5, -10.4, -5.6], "rev-vdW-DF2": [-13.1, -6.8, -2.6], "optB88-vdW": [-11.0, -5.1, -1.1], "spread": [6.5, 5.3, 4.5]}}}, "fastest_reaction_by_r²SCAN+rVV10_at_250_C": {"equation": "IMe → C₅H₇N₂* + H*, by C–H scission", "doubts": ["Some of these results are doubtful; see the notes after them."], "sort": "scission of one of its C–H bonds", "lengths_at_its_top_Å": {"C–H, parting": 1.46}, "bader_charge_of_the_gas's_atoms_at_its_end_e": -0.5, "barrier_eV": {"r²SCAN+rVV10": 0.74, "rev-vdW-DF2": 0.68, "optB88-vdW": 0.62, "spread": "0.12 eV (16%)"}, "top_eV": {"r²SCAN+rVV10": -2.39, "rev-vdW-DF2": -2.08, "optB88-vdW": -1.97, "spread": "0.42 eV (18%)"}, "vibrations": "calculated", "log10_prefactor_per_second_at_250_C": 14.3, "notes_on_the_results": {"doubts": ["By r²SCAN+rVV10 at 250 °C its H could return within a second, so its rate holds only if that H is carried off.", "Its reaction energy is that of a lower form of the product, to which no way was calculated."]}}, "log10_rate_of_the_fastest_reaction_per_site_per_second": {"r²SCAN+rVV10": [5.4, 5.4, 5.3], "rev-vdW-DF2": [5.4, 5.4, 5.3], "optB88-vdW": [5.4, 5.4, 5.3], "spread": [0.0, 0.0, 0.0]}}, "SiOCH": {"whole_molecule": {"shortest_distances_Å": {"its C to the face's H": 1.59}, "bader_charge_of_the_bound_molecule_e": 0.16, "binding_energy_eV": {"r²SCAN+rVV10": -1.26, "rev-vdW-DF2": -1.23, "optB88-vdW": -1.44, "HSE06-D3(BJ)": -1.31, "ωB97M-V": -1.19, "spread": "0.25 eV (20%)"}, "vibrations": "calculated", "desorption": {"log10_prefactor_per_second_at_250_C": 17.2, "log10_rate_constant_per_second": {"r²SCAN+rVV10": [3.9, 6.4, 8.1], "rev-vdW-DF2": [4.1, 6.6, 8.3], "optB88-vdW": [1.7, 4.7, 6.7], "HSE06-D3(BJ)": [3.2, 5.9, 7.7], "ωB97M-V": [4.6, 7.1, 8.7], "spread": [2.9, 2.4, 2.0]}}}, "fastest_reaction_by_r²SCAN+rVV10_at_250_C": {"equation": "O–H* + IMe → O* and (IMe·H)*", "doubts": ["Some of these results are doubtful; see the notes after them."], "sort": "protonation of its carbene by the face's O–H", "lengths_at_its_top_Å": {"O–H, parting": 1.14, "H–C, forming": 1.45}, "bader_charge_of_the_gas's_atoms_at_its_end_e": 0.53, "barrier_eV": {"r²SCAN+rVV10": 0.0, "rev-vdW-DF2": -0.01, "optB88-vdW": -0.01, "HSE06-D3(BJ)": 0.01, "ωB97M-V": 0.04, "spread": "0.05 eV"}, "top_eV": {"r²SCAN+rVV10": -1.25, "rev-vdW-DF2": -1.25, "optB88-vdW": -1.44, "HSE06-D3(BJ)": -1.3, "ωB97M-V": -1.15, "spread": "0.29 eV (23%)"}, "vibrations": "calculated", "notes_on_the_results": {"doubts": ["By r²SCAN+rVV10 at 250 °C its product mostly falls back, so its rate rests on the assumed further step, and would be higher if that is quicker."]}}, "log10_rate_of_the_fastest_reaction_per_site_per_second": {"r²SCAN+rVV10": [0.8, -0.5, -2.5], "rev-vdW-DF2": [1.4, -0.2, -2.2], "optB88-vdW": [1.7, 1.2, -0.4], "HSE06-D3(BJ)": [0.7, -0.2, -2.1], "ωB97M-V": [0.9, -1.1, -2.9], "spread": [1.0, 2.3, 2.5]}}}, "inhibitor_layers": {"Ru(0001)": {"form": "a layer of C₅H₇N₂ from IMe, held by C–Ru bonds (IMe → C₅H₇N₂* + ½ H₂)", "molecules_in_the_cell": 6, "molecules_per_nm2": 3.8, "height_Å": 5.3, "bonds_to_the_face": {"C–Ru": {"for_each_molecule": 2.2, "mean_Å": 2.13}}, "share_of_the_face_hidden_from_above": 0.98, "widest_opening_from_above_Å": 0.9, "widest_opening_with_one_missing_Å": 2.9, "energy_of_adding_the_first_eV": {"r²SCAN+rVV10": -2.67, "rev-vdW-DF2": -2.42, "optB88-vdW": -2.41, "spread": "0.26 eV (10%)"}, "loss_by_H₂": {"equation": "C₅H₇N₂* + H₂ → IMe + H*", "doubts": ["Some of these results are doubtful; see the notes after them."], "top_eV": {"r²SCAN+rVV10": 0.33, "rev-vdW-DF2": 0.43, "optB88-vdW": 0.45, "spread": "0.12 eV (36%)"}, "note": "In r²SCAN+rVV10 its top is crossed far faster than this, and the rate is set by the escape of what leaves.", "reaction_energy_with_the_by_product_adsorbed_eV": {"r²SCAN+rVV10": -0.37, "rev-vdW-DF2": -0.2, "optB88-vdW": -0.12, "spread": "0.25 eV (68%)"}, "reaction_energy_with_the_by_product_in_the_gas_eV": {"r²SCAN+rVV10": 1.47, "rev-vdW-DF2": 1.31, "optB88-vdW": 1.46, "spread": "0.16 eV (11%)"}, "the_same_with_the_product_settled_to_a_lower_form_which_the_rates_do_not_use_eV": {"r²SCAN+rVV10": 1.34, "rev-vdW-DF2": 1.17, "optB88-vdW": 1.31, "spread": "0.17 eV (13%)"}, "vibrations": "calculated", "notes_on_the_results": {"doubts": ["Its saddle is very loose, or another motion's.", "The layer is crowded, in that its weakest molecule gains 1.6 eV less than a lone one in r²SCAN+rVV10. Any one molecule's loss can relieve that, so a fast loss may only thin the layer."]}}}, "SiOCH": {"form": "a layer of C₅H₉N₂ from IMe, in place of some of the face's H (IMe + H* → C₅H₉N₂*)", "doubts": ["Some of these results are doubtful; see the notes after them."], "molecules_in_the_cell": 1, "molecules_per_nm2": 0.7, "height_Å": 1.5, "share_of_the_face_hidden_from_above": 0.21, "widest_opening_from_above_Å": 9.3, "face's_protons_left_in_the_cell": {"O–H": 1}, "energy_of_adding_the_first_eV": {"r²SCAN+rVV10": -1.6, "rev-vdW-DF2": -1.65, "optB88-vdW": -1.96, "HSE06-D3(BJ)": -1.59, "ωB97M-V": -1.65, "spread": "0.37 eV (23%)"}, "notes_on_the_results": {"doubts": ["By r²SCAN+rVV10 this form wouldn't be taken up in 100 s at 100 Pa and then stay for a second, between 100 and 300 °C, so the layer may not form.", "The layer that we call full hides 21% of the face, not counting the face's own groups, and has an opening 9.3 Å wide. One more molecule can be added, and only our criterion on its energy stops the layer there."]}}}, "precursor_on_a_full_layer": {"Ru(0001)": {"cell": "1.57 nm², with 184 atoms in the slab and its layer, 2×2 k-points and a cutoff of 510 eV", "not_searched": ["No attack on the inhibitor was searched, since none of the usual sorts suits it and this precursor.", "The clean face's reaction Ru(EtCp)₂ → Ru(EtCp)* + EtCp* wasn't searched here."], "whole_molecule": {"shortest_distances_Å": {"its Ru to an inhibitor's H": 3.04}, "height_of_its_Ru_above_the_undisturbed_layer's_highest_heavy_atom_Å": 2.9, "bader_charge_of_the_bound_molecule_e": 0.0, "binding_energy_eV": {"r²SCAN+rVV10": -0.75, "rev-vdW-DF2": -0.59, "optB88-vdW": -0.83, "spread": "0.24 eV (32%)"}, "vibrations": "estimated", "desorption": {"log10_prefactor_per_second_at_250_C": 18.2, "log10_rate_constant_per_second": {"r²SCAN+rVV10": [10.7, 12.2, "at once"], "rev-vdW-DF2": [12.5, "at once", "at once"], "optB88-vdW": [9.7, 11.3, 12.4], "spread": [2.8, null, null]}}}, "fastest_reaction_by_r²SCAN+rVV10_at_250_C": {"equation": "Ru(EtCp)₂ → C₁₄H₁₇Ru* + H*, by C–H scission", "doubts": ["Its way in between the inhibitors wasn't followed all the way from the gas, and may have a higher point.", "Some of these results are doubtful; see the notes after them."], "sort": "scission of one of its C–H bonds", "lengths_at_its_top_Å": {"C–H, parting": 1.69}, "barrier_eV": {"r²SCAN+rVV10": 2.96, "rev-vdW-DF2": 3.06, "optB88-vdW": 3.18, "spread": "0.22 eV (7%)"}, "top_eV": {"r²SCAN+rVV10": 2.22, "rev-vdW-DF2": 2.46, "optB88-vdW": 2.35, "spread": "0.24 eV (11%)"}, "reaction_energy_eV": {"r²SCAN+rVV10": 1.84, "rev-vdW-DF2": 2.16, "optB88-vdW": 2.04, "spread": "0.32 eV (17%)"}, "vibrations": "estimated", "log10_prefactor_per_second_at_250_C": 12.2, "notes_on_the_results": {"doubts": ["By r²SCAN+rVV10 at 250 °C its H could return within a second, so its rate holds only if that H is carried off."]}}, "log10_rate_of_the_fastest_reaction_per_site_per_second": {"r²SCAN+rVV10": [-27.2, -22.4, -19.2], "rev-vdW-DF2": [-30.2, -24.8, -21.2], "optB88-vdW": [-28.8, -23.7, -20.3], "spread": [3.0, 2.4, 2.0]}}}, "precursor_on_a_layer_with_one_molecule_missing": {"Ru(0001)": {"cell": "1.57 nm², with 170 atoms in the slab and its layer, 2×2 k-points and a cutoff of 510 eV", "not_searched": ["No attack on the inhibitor was searched, since none of the usual sorts suits it and this precursor.", "The clean face's reaction Ru(EtCp)₂ → Ru(EtCp)* + EtCp* wasn't searched here."], "whole_molecule": {"shortest_distances_Å": {"its H to an inhibitor's H": 2.17}, "height_of_its_Ru_above_the_undisturbed_layer's_highest_heavy_atom_Å": 2.1, "bader_charge_of_the_bound_molecule_e": -0.04, "binding_energy_eV": {"r²SCAN+rVV10": -1.02, "rev-vdW-DF2": -0.85, "optB88-vdW": -1.19, "spread": "0.34 eV (33%)"}, "vibrations": "estimated", "desorption": {"log10_prefactor_per_second_at_250_C": 18.2, "log10_rate_constant_per_second": {"r²SCAN+rVV10": [7.4, 9.5, 10.9], "rev-vdW-DF2": [9.4, 11.1, 12.3], "optB88-vdW": [5.4, 7.8, 9.5], "spread": [4.0, 3.3, 2.8]}}}, "fastest_reaction_by_r²SCAN+rVV10_at_250_C": {"equation": "Ru(EtCp)₂ → C₁₄H₁₇Ru* + H*, by C–H scission", "doubts": ["Some of these results are doubtful; see the notes after them."], "sort": "scission of one of its C–H bonds", "lengths_at_its_top_Å": {"C–H, parting": 1.49}, "barrier_eV": {"r²SCAN+rVV10": 1.06, "rev-vdW-DF2": 1.26, "optB88-vdW": 1.38, "spread": "0.32 eV (30%)"}, "top_eV": {"r²SCAN+rVV10": 0.04, "rev-vdW-DF2": 0.41, "optB88-vdW": 0.19, "spread": "0.37 eV"}, "reaction_energy_eV": {"r²SCAN+rVV10": -0.63, "rev-vdW-DF2": -0.17, "optB88-vdW": -0.4, "spread": "0.46 eV (73%)"}, "vibrations": "estimated", "log10_prefactor_per_second_at_250_C": 12.4, "notes_on_the_results": {"doubts": ["By r²SCAN+rVV10 at 250 °C its H could return within a second, so its rate holds only if that H is carried off."]}}, "log10_rate_of_the_fastest_reaction_per_site_per_second": {"r²SCAN+rVV10": [-1.1, -1.3, -1.4], "rev-vdW-DF2": [-5.4, -4.8, -4.3], "optB88-vdW": [-2.8, -2.7, -2.5], "spread": [4.3, 3.5, 2.9]}}, "SiOCH": "The cell holds one molecule, so this is the clean surface."}, "comparison": {"about": "These are calculated steps on ideal slabs, and no forecast of whether or where a film grows, even where the methods agree. A rule that we built on such steps called 22 of 50 published cases of selective deposition rightly (44%), where always saying “no selectivity” gets 25. What follows comes from the same states as the rates above. The precursor's uptake is how often an empty site gains it for at least a second. Where the bound molecule stays that long, every collision is assumed to count, less any that a calculated saddle before that state turns back. Otherwise it's the collisions times the chance of its likeliest reaction that leaves its central atom there. It has a range where a product can fall back or carry that atom off, or where the whole molecule, if it ignored its neighbours, would fill most sites but leaves within a second, as the further step that uses that state up takes a second or no time. Where r²SCAN+rVV10 has a by-product leave within that second, its calculated exit is the further step, and gives no range. By our own criterion the inhibitor stays where a lone molecule takes the layer's form within 100 s at 100 Pa, and then can't return to the gas within a second. A form that loses an H to a metal, or an acidic one to a bare metallic nitride's N or a metal's adsorbed O (whose hop to the metal is assumed), stays instead unless it's over 0.2 eV uphill in free energy, with that H adsorbed or gone as H₂ at 0.1 Pa, and always where we lack the H's energy. The layer is then taken to be complete, unless heat removes one of its molecules, or takes one over the top of a scission on a metal (other than a β hydrogen's), within a second, which may only thin it, and the precursor then has no rate. Nor has it where a form that wouldn't last crosses such a top, or loses one of two fragments other than H, sooner than it returns to the gas. Otherwise, where no form stays the surface is taken to be clean, though a few molecules may still break there, and where only another form does, whose layer wasn't calculated, the precursor has no rate. A layer is full by our own cut-off on what a further molecule gains, and a missing molecule's site is as it was before the inhibitor came. Further bonds, cross-links and reactions of a molecule's leftover ligands are left out, and only a few sorts of loss were searched. A form that has given off a by-product is assumed not to return, though on a hydroxylated oxide it might, by taking a neighbouring OH's proton.", "the_inhibitor's_fate": {"Ru(0001)": {"note": "These leave out its decomposition, which has no calculated rate.", "r²SCAN+rVV10": ["stays unless it decomposes", "stays unless it decomposes", "stays unless it decomposes"], "rev-vdW-DF2": ["stays unless it decomposes", "stays unless it decomposes", "stays unless it decomposes"], "optB88-vdW": ["stays unless it decomposes", "stays unless it decomposes", "stays unless it decomposes"]}, "SiOCH": {"note": "These leave out its decomposition, which has no calculated rate.", "r²SCAN+rVV10": ["doesn't stay", "doesn't stay", "doesn't stay"], "rev-vdW-DF2": ["has no known fate (its layer's energies and a lone molecule's disagree)", "doesn't stay", "doesn't stay"], "optB88-vdW": ["stays", "doesn't stay", "doesn't stay"], "HSE06-D3(BJ)": ["doesn't stay", "doesn't stay", "doesn't stay"], "ωB97M-V": ["has no known fate (its layer's energies and a lone molecule's disagree)", "doesn't stay", "doesn't stay"]}}, "log10_of_the_precursor's_uptake_on_Ru(0001)_over_that_on_SiOCH": {"without the inhibitor": {"r²SCAN+rVV10": ["18.8 to 22.8", 18.6, 15.6], "rev-vdW-DF2": ["19.1 to 22.0", 17.8, 15.0], "optB88-vdW": ["14.4 to 18.1", 14.7, 12.4], "spread": [4.7, 3.9, 3.2]}}, "at_250_C": {"the inhibitor": "By r²SCAN+rVV10, on Ru(0001) the inhibitor stays unless it decomposes, and on SiOCH it doesn't stay. On Ru(0001) no rate is given for the layer's loss by heat. The film's own surface is like Ru(0001), so in this model further doses of the inhibitor would fare on the film as they do there.", "without the inhibitor": "By r²SCAN+rVV10, on Ru(0001) the precursor binds by 3.2 eV and stays, and is assumed to be taken up at every collision, which is an upper limit, as any barrier on its way in is left out. On Ru(0001) its bound state already has a bond far longer than in the gas, and so is partly reacted. On SiOCH the precursor is taken up by reacting (O–H* + Ru(EtCp)₂ → O–Ru(EtCp)* + EtCpH), at under 10^-10 s⁻¹. On SiOCH part of that reaction's way has no calculated top, so the rate may be too high. Its calculated uptake is at least tenfold faster on Ru(0001) by all 3 methods."}}}